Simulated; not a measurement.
{"formula": "Ca2Ir2InAl3", "space_group": "Cm", "property": "relaxed structure and formation energy", "method": {"name": "r²SCAN", "program": "dft", "known_error": "On alloys and other crystals with few anions or none in our tests, it missed measured formation enthalpies by 0.05 eV per atom and volumes by 1.5% on average. Its competing phases and elements may have used any of our builds. Put on one zero, their energies agreed within 0.13 meV per atom in nine of ten, but about one magnetic run in fifty ended in another state."}, "notes": ["A learned potential took the relaxation's first steps, and DFT finished it. No distortion of lower symmetry was looked for, except any that an order of spins or orbitals brings, so the crystal may be unstable against one.", "The values with spin–orbit coupling rest on a further run, with no atom moved. All the others leave it out.", "The hull is built from a list of measured and predicted phases of these elements, in the same method. Most of those were relaxed by a learned potential and then loosely by DFT, which in a few left the potential's cell as it was.", "In our tests the cohesive energies of 22 transition metals missed by 0.4 eV per atom on average, and a compound carries its elements' errors in proportion.", "The states at the Fermi level are averaged over about 0.1 eV.", "A label such as Ca1 counts that element's sites, in the structure's order.", "The formation energy is relative to fcc Ca, fcc Ir, tetragonal In and fcc Al.", "Our list of phases has no other structure of this formula, so none was compared."], "values": {"formation_energy_eV_per_atom": -0.703, "energy_above_hull_meV_per_atom": 101, "cohesive_energy_eV_per_atom": 4.65, "band_gap_eV": 0.0, "states_at_fermi_level_per_eV_per_atom": 0.47, "unenhanced_sommerfeld_coefficient_mJ_per_K2_per_mol_of_atoms": 1.1, "density_g_per_cm3": 6.66, "volume_Å3_per_atom": 20.58, "magnetic_order": "none", "formation_energy_with_spin_orbit_eV_per_atom": -0.694, "band_gap_with_spin_orbit_eV": 0.0, "states_at_fermi_level_with_spin_orbit_per_eV_per_atom": 0.46, "dimensions_of_bonding": 3, "is_polar": true, "nearest_neighbours_Å": {"Ir–Al": 2.49, "Ir–In": 2.72, "Ca–Ir": 2.87}, "neighbours": {"Ca1": "3 Ir (1 at 2.87 and 2 at 3.23 Å), 8 Al at 3.17 to 3.55 Å, 2 In at 3.24 Å and 1 Ca at 3.79 Å", "Ca2": "3 Ir (1 at 3.01 and 2 at 3.13 Å), 7 Al at 3.10 to 3.61 Å, 3 In (2 at 3.34 and 1 at 3.50 Å) and 1 Ca at 3.79 Å", "Ir1": "5 Al (1 at 2.51, 2 at 2.53 and 2 at 2.59 Å), 1 In at 2.72 Å and 3 Ca (1 at 2.87 and 2 at 3.23 Å)", "Ir2": "4 Al (1 at 2.49, 2 at 2.52 and 1 at 2.62 Å), 2 In at 2.76 Å and 3 Ca (1 at 3.01 and 2 at 3.13 Å)", "In": "3 Ir (1 at 2.72 and 2 at 2.76 Å), 4 Al (1 at 2.91, 2 at 3.01 and 1 at 3.40 Å) and 5 Ca (2 at 3.24, 2 at 3.34 and 1 at 3.50 Å)", "Al1": "3 Ir (1 at 2.51 and 2 at 2.52 Å), 2 Al at 2.78 Å, 1 In at 2.91 Å and 5 Ca (1 at 3.10, 2 at 3.30 and 2 at 3.61 Å)", "Al2": "3 Ir (1 at 2.49 and 2 at 2.53 Å), 3 Al at 2.78 Å and 5 Ca (1 at 3.17, 2 at 3.36 and 2 at 3.44 Å)", "Al3": "3 Ir (2 at 2.59 and 1 at 2.62 Å), 1 Al at 2.78 Å, 3 In (2 at 3.01 and 1 at 3.40 Å) and 5 Ca (1 at 3.27, 2 at 3.29 and 2 at 3.55 Å)"}, "lowest_mixture_of_other_formulas": [{"formula": "Ca6Ir7Al16", "space_group": "Fm-3m", "share_of_atoms": 0.403, "formation_energy_eV_per_atom": -0.821, "structure_is_by_analogy": true}, {"formula": "IrAl", "space_group": "Pm-3m", "share_of_atoms": 0.306, "formation_energy_eV_per_atom": -1.037, "structure_is_from": "the Materials Project"}, {"formula": "CaIn", "space_group": "I4/mmm", "share_of_atoms": 0.167, "formation_energy_eV_per_atom": -0.586, "structure_is_from": "the Materials Project"}, {"formula": "Ca2In", "space_group": "Pnma", "share_of_atoms": 0.125, "formation_energy_eV_per_atom": -0.468, "structure_is_from": "the Materials Project"}], "energy_above_that_mixture_meV_per_atom": 101}, "structure": {"cell": {"a": 10.646, "b": 4.207, "c": 7.351, "beta": 90.2}, "sites": [["Ca", "2a", 0, 0, 0], ["Ca", "2a", 0.117, 0, 0.4883], ["Ir", "2a", 0.2693, 0, 0.9893], ["Ir", "2a", 0.8347, 0, 0.4733], ["In", "2a", 0.416, 0, 0.6865], ["Al", "2a", 0.3754, 0, 0.2943], ["Al", "2a", 0.7275, 0, 0.1712], ["Al", "2a", 0.7274, 0, 0.7932]], "relaxed_in": "r²SCAN", "before_relaxation": {"source": "a calculated one from the Open Quantum Materials Database", "space_group": "Cm", "cell": {"a": 10.629, "b": 4.214, "c": 7.394, "beta": 90.08}, "sites": [["Ca", "2a", 0, 0, 0], ["Ca", "2a", 0.1213, 0, 0.4812], ["Ir", "2a", 0.2715, 0, 0.9864], ["Ir", "2a", 0.8372, 0, 0.4688], ["In", "2a", 0.4234, 0, 0.6847], ["Al", "2a", 0.3839, 0, 0.2891], ["Al", "2a", 0.7232, 0, 0.1694], ["Al", "2a", 0.7275, 0, 0.7882]]}}, "notes_on_the_results": {"notes": ["No lower state came from starting with parallel or opposed spins."]}, "run_times": {"relaxation_and_ground_state": ["The learned potential PET-MAD, first guess at the structure, which DFT may not use (8 atoms): 9 s on 4 vCPUs (AMD EPYC).", "r²SCAN single point, 5 runs (8 atoms): from 17 s (240 k-points, light settings) to 35 s (72 k-points, spin-polarised) on 4 vCPUs (Intel Xeon), summing to 1.8 min.", "r²SCAN single point, 8 runs: from 5 s (8 atoms, 225 k-points, spin-polarised, light settings) to 61 s (16 atoms, 120 k-points, spin-polarised, light settings) on 16 vCPUs, summing to 3.2 min.", "r²SCAN relaxation, 2 runs (8 atoms): 22 s (240 k-points, 6 steps) and 34 s (540 k-points, 5 steps) on 16 vCPUs (Intel Xeon).", "r²SCAN single point with band energies (8 atoms, 288 k-points, bands at 377 k-points): 9 s on 16 vCPUs (AMD EPYC).", "r²SCAN single point with density of states (8 atoms, 108 k-points, 864-point k-mesh for the density of states): 10 s on 16 vCPUs (Intel Xeon).", "r²SCAN+SOC single point with density of states (8 atoms, 108 k-points, 864-point k-mesh for the density of states): 89 s on 16 vCPUs (Intel Xeon).", "Together these used 1.7 vCPU-hours."]}}